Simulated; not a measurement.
{"formula": "KB3H8", "space_group": "Cmcm", "property": "electric field gradients and quadrupole couplings", "method": {"name": "r²SCAN", "program": "dft", "known_error": "In our tests on 74 crystals, 83 quadrupole couplings of various elements lay typically 10% from the measured ones, and within 25% four times in five, though small ones can be far off."}, "notes": ["The gradients are for atoms at rest. Vzz is the tensor's principal value of largest size. A coupling is the size of eQVzz/h, for the isotope's tabulated quadrupole moment Q (Stone, IAEA, INDC(NDS)-0833, 2021). A site's number counts its element's sites in the structure's order.", "Our tests had no ²H.", "The remaining notes are on the crystal's structure and ground state.", "The gap in r²SCAN is typically 20 to 30% too narrow, by our tests."], "caution": "The crystal's structure or ground state is in some doubt; see the notes after the results.", "structure": {"cell": {"a": 7.243, "b": 7.974, "c": 8.046}, "sites": [["K", "4c", 0, 0.1657, 0.25], ["B", "4c", 0, 0.5912, 0.25], ["B", "8f", 0, 0.2172, 0.6383], ["H", "8f", 0, 0.3612, 0.5738], ["H", "8g", 0.1397, 0.5097, 0.25], ["H", "16h", 0.1408, 0.1552, 0.5872]], "relaxed_in": "r²SCAN", "starting_structure": "a measured one from the Crystallography Open Database"}, "values": {"sites": {"K": {"Vzz_1e21_V_per_m2": 1.1, "asymmetry": 0.7, "isotope": "39K", "quadrupole_coupling_size_MHz": 1.6, "highest_NQR_line_MHz": 0.864}, "B1": {"Vzz_1e21_V_per_m2": 2.26, "asymmetry": 0.55, "Vzz_axis": "along c", "isotope": "11B", "quadrupole_coupling_size_MHz": 2.22, "highest_NQR_line_MHz": 1.16}, "B2": {"Vzz_1e21_V_per_m2": 0.99, "asymmetry": 0.76, "Vzz_axis": "towards a neighbouring H", "isotope": "11B", "quadrupole_coupling_size_MHz": 0.968, "highest_NQR_line_MHz": 0.528}, "H1": {"Vzz_1e21_V_per_m2": 1.29, "asymmetry": 0.73, "isotope": "2H", "quadrupole_coupling_size_MHz": 0.089, "highest_NQR_line_MHz": 0.083}, "H2": {"Vzz_1e21_V_per_m2": 1.89, "asymmetry": 0.02, "isotope": "2H", "quadrupole_coupling_size_MHz": 0.131, "highest_NQR_line_MHz": 0.099}, "H3": {"Vzz_1e21_V_per_m2": 1.89, "asymmetry": 0.03, "isotope": "2H", "quadrupole_coupling_size_MHz": 0.13, "highest_NQR_line_MHz": 0.099}}}, "ground_state": {"method": "r²SCAN", "program": "dft", "energy_above_hull_meV_per_atom": 56, "magnetic_order": "none"}, "notes_on_the_results": {"notes": ["By Löwdin's projections, B1's p orbital along the axis of Vzz holds 0.61 electrons, and the two across it 0.93 each on average; B2's p orbital along the axis of Vzz holds 0.79 electrons, and the two across it 0.95 each on average. These counts move charge from anions to cations, so they compare only between sites with like neighbours, and to about 0.03 electron. In our tests such counts followed large changes of a gradient, but not always those of about 10%.", "The remaining notes are on the crystal's structure and ground state.", "Its volume ends 6% smaller than in the measured structure from which it began, which is beyond the usual error."]}, "run_times": {"this_property": ["r²SCAN single point with electric field gradients (24 atoms, 150 k-points): 8 s on 4 vCPUs (AMD EPYC).", "r²SCAN single point (24 atoms, 150 k-points): 12 s on 4 vCPUs (AMD EPYC).", "Together these used 80 vCPU-seconds."]}}